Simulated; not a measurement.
{"fragment": "Si(CH3)2(OC(CH3)(CHC(CH3)(O)))", "formula": "SiC7H13O2", "face": "Ni(111)", "about": "Part of a network of reactions for the thermal atomic layer deposition of Ni on itself. The slab was cut from the crystal at rev-vdW-DF2's lattice (a = 3.497 Å), and is 6.1 Å thick, with its lowest 50% of atoms held. It's a magnet in rev-vdW-DF2, with up to 0.7 μB on an atom, and the learned potentials that proposed its structures take no spin. In rev-vdW-DF2's tests of this slab with Cl, CO and an adatom, a finer k-mesh than the energies' moved an energy of adsorption by up to 0.01 eV (0.8%), a wider cell (where the site was the same) by 0.007 eV (0.4%), and more held layers by 0.01 eV (0.6%), where the percentages are of those energies' mean size. r²SCAN+rVV10 makes the clean slab a stronger magnet than rev-vdW-DF2 does (0.81 μB an atom against 0.65), and can stand apart on it: counted from CH₄ and H₂, it puts a C atom 0.48 eV higher, against at most 0.13 on the pure metals without spin.", "method": "Plane-wave PAW DFT. rev-vdW-DF2 made the structures and vibrations, from starts that learned potentials proposed, and r²SCAN+rVV10, optB88-vdW and RPBE are single points on those structures. optB88-vdW is close kin to rev-vdW-DF2, so their agreement shows little, and RPBE has no dispersion, so it binds large fragments too weakly. A star marks what is adsorbed. Each fragment is alone in its cell on a clean face, where a film that grows is crowded and rough. Energies are electronic, with no zero-point energy unless they say so. The slab is Ni100, with its lowest 50 atoms held, in a cell of 1.32 nm² by 22.5 Å, with a dipole correction. Its k-mesh is 2×2 shifted for structures and 2×2 shifted for energies, which are extrapolated from a Gaussian smearing of 0.2 eV. Each energy had a search for lower electronic states. rev-vdW-DF2's also tested for a magnet, and the other methods have spin only where it found one. Free molecules and solids were relaxed in rev-vdW-DF2 too, in cells and meshes of their own, and each method has one cutoff for them and the slab. Atoms count as bonded within 1.22 times the sum of their covalent radii plus 0.1 Å, and hollows of different stacking aren't told apart. Wavenumbers are with the slab held still, so by the reduced mass the stretch of a bond to one of its atoms is too low, by up to about half where that atom is much the lighter.", "search": "The learned potential PET-MAD relaxed 112 starts, which were made by docking it at random sites. It then tried 96 changes to the lowest. Another learned potential relaxed 144 more starts. DFT relaxed 4 of the proposed structures.", "known_errors": ["Against 9 binding energies of H, O and small molecules on Ru, Rh and Ir, derived from measurements, the mean absolute error was 0.33 eV (29% of the mean size) in rev-vdW-DF2, 0.49 (43%) in r²SCAN+rVV10, 0.33 (29%) in optB88-vdW and 0.29 (25%) in RPBE. In rev-vdW-DF2, all of them were too strong. RPBE's error is mostly that of NH₃ and two alkanes, which it binds too weakly or not at all. In rev-vdW-DF2, 7 differences between them of over 0.2 eV (0.61 on average) were 25% off, and 100% had the right sign. So rev-vdW-DF2 missed our pass mark (0.2 eV and 25%, with differences under 50% off and 85% right in sign). Trends between faces are barely tested. No measured case had a halogen, a precursor or a large ligand, or was on Mo or a compound.", "A random 75 early fragments were searched again, about three times as hard and from another seed. In rev-vdW-DF2 that found a state over 0.1 eV lower (3% of a mean formation energy) in 6 of them, by at most 0.8 eV. The larger ones among them had had about 50 to 65 starts on PET-MAD, where later ones have 112."], "first_starts_that_became_something_else_on_PET-MAD": {"cyclo[C(CH3)CC(CH3)OSi(CH3)2O]* + H*": 1}, "formation_energy_eV": {"reaction": "7 CH4(g) + 2 H2O(g) + SiH4(g) → Si(CH3)2(OC(CH3)(CHC(CH3)(O)))* + 11.5 H2(g)", "rev-vdW-DF2": 3.16, "r²SCAN+rVV10": 3.48, "optB88-vdW": 3.04, "RPBE": 6.96, "range": "3.92 eV, 94% of their mean size (0.44 eV without RPBE)", "signs": "agree"}, "in_rev-vdW-DF2": {"bonded": "C to 1 Ni (×2); O to 2 Ni; C to 2 Ni; Si to 1 Ni", "bonds_to_the_slab_Å": {"C5–Ni(s)": [2.0], "O6–Ni(s)": [1.98, 2.07], "C7–Ni(s)": [2.12, 2.28], "C9–Ni(s)": [2.03], "Si15–Ni(s)": [2.25]}, "own_bonds_Å": {"C1–C5": 1.5, "C5–O6": 1.36, "C5–C7": 1.47, "C7–C9": 1.47, "C9–C10": 1.51, "C9–O14": 1.37, "O14–Si15": 1.73, "Si15–C16": 1.89, "Si15–C20": 1.89}, "bader_charge_e": -0.31, "bader_charges_e": {"C1": 0.02, "C5": 0.51, "O6": -1.03, "C7": -0.18, "C9": 0.49, "C10": 0.02, "O14": -1.32, "Si15": 2.31, "C16": -0.71, "C20": -0.69}, "work_function_eV": {"clean": 5.34, "with_it": 4.53}, "d_band_centre_of_the_bonded_atoms_when_clean_eV": -1.46, "moment_of_the_cell_μB": {"clean": 64.57, "with_it": 62.55}, "largest_move_of_a_slab_atom_Å": 0.18, "wavenumbers_cm-1": "40 76 86 118 127 133 155 156 172 188 194 198 207 228 236 253 280 292 314 346 391 444 489 530 557 618 652 658 704 740 762 771 824 867 923 966 980 987 1003 1068 1160 1199 1213 1225 1233 1303 1342 1344 1380 1390 1391 1403 1407 1411 1417 1422 2668 2899 2914 2916 2916 2975 2989 2991 2994 3012 3013 3028 3079", "poses_and_their_eV_above_it_on_the_structures_mesh": [["C to 1 Ni (×2); O to 2 Ni; C to 2 Ni; Si to 1 Ni", 0.0], ["C to 1 Ni (×2); O to 2 Ni; C to 2 Ni; Si to 1 Ni", 0.03], ["C to 1 Ni (×3); O to 2 Ni; Si to 2 Ni", 0.07]], "structure_Å": "C1 0.00 0.00 2.91; H2 -0.05 -0.44 3.93; H3 0.75 0.80 2.92; H4 -0.99 0.41 2.67; C5 0.35 -1.10 1.94; O6 -0.70 -1.90 1.62; C7 1.69 -1.66 1.78; H8 1.70 -2.78 1.87; C9 2.97 -1.04 2.17; C10 3.96 -1.92 2.91; H11 3.68 -1.94 3.98; H12 3.95 -2.95 2.52; H13 4.98 -1.53 2.83; O14 2.92 0.25 2.64; Si15 4.04 1.50 2.22; C16 3.20 2.95 3.08; H17 3.80 3.87 2.98; H18 2.19 3.15 2.70; H19 3.13 2.71 4.16; C20 5.64 1.21 3.19; H21 5.40 1.02 4.25; H22 6.25 2.13 3.13; H23 6.26 0.38 2.80; Ni(s) 0.85 -0.80 0.03; Ni(s) -0.47 -3.08 0.05; Ni(s) -1.68 -0.91 0.09; Ni(s) 2.04 -3.05 0.01; Ni(s) 3.31 -0.90 0.18; Ni(s) 4.52 1.28 0.04"}, "run_times": ["a search for a fragment's poses with the learned potential PET-MAD (123 atoms): 1,151 s on 16 vCPUs (AMD EPYC).", "relaxations with a learned potential, and not DFT (123 atoms): 30 s on one shared H100.", "rev-vdW-DF2 relaxation of a slab, 5 runs (100 to 123 atoms): 393 to 2,026 s each on 16 vCPUs (AMD EPYC, Intel Xeon).", "rev-vdW-DF2 single point on a slab, with a search for lower electronic states, 3 runs (100 to 123 atoms): 277 to 556 s each on 16 vCPUs (AMD EPYC, Intel Xeon).", "r²SCAN+rVV10 single point on a slab, with a search for lower electronic states, 2 runs (100 to 123 atoms): 543 to 791 s each on 16 vCPUs (AMD EPYC).", "optB88-vdW single point on a slab, with a search for lower electronic states, 2 runs (100 to 123 atoms): 267 to 272 s each on 16 vCPUs (AMD EPYC).", "RPBE single point on a slab, with a search for lower electronic states, 2 runs (100 to 123 atoms): 229 to 320 s each on 16 vCPUs (AMD EPYC, Intel Xeon).", "rev-vdW-DF2 force constants of an adsorbate by finite differences in the DFT code, 4 runs (123 atoms): 1,146 to 3,334 s each on 16 vCPUs (AMD EPYC, Intel Xeon)."]}